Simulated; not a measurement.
{"formula": "MgCdO2", "space_group": "I-42d", "property": "relaxed structure and formation energy", "method": {"name": "r²SCAN", "program": "dft", "known_error": "On oxides and halides in our tests, it missed measured formation enthalpies by 0.07 eV per atom and volumes by 1% on average. Its competing phases and elements may have used one too. Put on one zero, their energies agreed within 0.13 meV per atom in nine of ten, but about one magnetic run in fifty ended in another state."}, "notes": ["A learned potential took the relaxation's first steps, and DFT finished it. No distortion of lower symmetry was looked for, except any that an order of spins or orbitals brings, so the crystal may be unstable against one.", "The hull is built from a list of measured and predicted phases of these elements, in the same method. Most of those were relaxed by a learned potential and then loosely by DFT, which in a few left the potential's cell as it was.", "The formation energy is relative to hcp Mg, hcp Cd and O₂ molecules.", "The gap of an oxide of Zn, Cd, In or tetravalent Sn in r²SCAN is often half the real one."], "structure": {"cell": {"a": 4.856, "c": 9.39}, "sites": [["Mg", "4a", 0, 0, 0], ["Cd", "4b", 0, 0, 0.5], ["O", "8d", 0.2089, 0.25, 0.125]], "relaxed_in": "r²SCAN", "before_relaxation": {"source": "a calculated one from the Alexandria database", "space_group": "I-42d", "cell": {"a": 4.922, "c": 9.533}, "sites": [["Mg", "4a", 0, 0, 0], ["Cd", "4b", 0, 0, 0.5], ["O", "8d", 0.2081, 0.25, 0.125]]}}, "values": {"formation_energy_eV_per_atom": -2.004, "energy_above_hull_meV_per_atom": 111, "cohesive_energy_eV_per_atom": 4.12, "band_gap_eV": 1.67, "gap_is_direct": true, "least_direct_gap_eV": 1.67, "density_g_per_cm3": 5.06, "volume_Å3_per_atom": 13.84, "magnetic_order": "none", "dimensions_of_bonding": 3, "is_polar": false, "nearest_neighbours_Å": {"Mg–O": 1.97, "Cd–O": 2.2}, "neighbours": {"Mg": "4 O at 1.97 Å [MgO₄ tetrahedron]", "Cd": "4 O at 2.20 Å [CdO₄ tetrahedron, angles 107 to 116°]", "O": "2 Mg at 1.97 Å (118° apart) and 2 Cd at 2.20 Å"}, "shortest_distances_of_other_pairs_Å": {"Mg–Mg": 3.38, "Mg–Cd": 3.38, "Cd–Cd": 3.38}, "lowest_mixture_of_other_formulas": [{"formula": "CdO", "space_group": "Fm-3m", "share_of_atoms": 0.5, "formation_energy_eV_per_atom": -1.257, "structure_is_from": "the Materials Project"}, {"formula": "MgO", "space_group": "Fm-3m", "share_of_atoms": 0.5, "formation_energy_eV_per_atom": -2.973, "structure_is_from": "the Materials Project"}], "energy_above_that_mixture_meV_per_atom": 111}, "notes_on_the_results": {"notes": ["Through its 4 O, Mg shares corners with 4 Mg (Mg–O–Mg 118°) and 8 Cd. Through its 4 O, Cd shares corners with 8 Mg and 4 Cd (Cd–O–Cd 100°).", "Another structure of this formula, one from OQMD in space group R-3m, lies 53 meV per atom below the crystal. That structure has a formation energy of −2.056 eV per atom and 11.2 Å³ per atom, and is listed with 4 atoms in its primitive cell. On its own mesh of k-points, that structure's gap is 2.1 eV in r²SCAN.", "No moments survive from a start with parallel spins.", "The band gap is direct, at Γ."]}, "run_times": {"relaxation_and_ground_state": ["The learned potential PET-MAD, first guess at the structure, which DFT may not use (8 atoms): 18 s on 4 vCPUs (AMD EPYC).", "r²SCAN single point, 2 runs (8 atoms): 9 s (75 k-points, spin-polarised) and 11 s (400 k-points) on 4 vCPUs (AMD EPYC).", "r²SCAN relaxation (8 atoms, 75 k-points, 5 steps): 9 s on 4 vCPUs (AMD EPYC).", "r²SCAN single point with band energies, 2 runs (8 atoms, 75 k-points): 6 s (bands at 3 k-points) and 11 s (bands at 61 k-points) on 4 vCPUs (AMD EPYC).", "Together these used 4.3 vCPU-minutes."]}}